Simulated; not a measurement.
{"formula": "CaSn(BO3)2", "space_group": "R-3", "property": "point defect", "of": {"defect": "Ca vacancy"}, "method": {"name": "DD-RSH-CAM supercell at one k-point, with the atoms held where r²SCAN left them after a search in PBEsol, and corrected for its size", "program": "VASP 6.6.1, with our DFT code for the band gap and the permittivities, and pydefect 0.10.1 for the correction"}, "notes": ["Charges from +4 to −2 were calculated, in a supercell of 80 atoms whose images lie 9.7 Å apart. There, at one mean-value k-point, away from Γ, VASP relaxed 39 defect structures with PBEsol, and then, with r²SCAN, the best at each charge that the defect held. A relaxation stops, often at its first step in the second functional, once it is predicted to gain under 4 meV more in the first or 8 meV in the second, and that gain is counted. One that runs out of steps may have up to 50 meV left. The size correction (after Kumagai and Oba) uses a static permittivity of 7.6 to 9.0 by axis.", "At a charge of 0 or above, the vacancy's holes can bond the anions around it in many ways. So further starting structures brought those anions together, or moved one towards the empty site. The most promising new structures, if any, were also relaxed in r²SCAN, and count where it finds them clearly lower. A still lower one isn't ruled out.", "Only the nearest neighbours are listed, so longer bonds may be left out.", "In our tests on nine oxides of Zn, Cd or main-group metals, DD-RSH-CAM's gap was always wider than the measured one, by 0.7 eV on average. So this gap may be too wide, and levels may lie nearer one edge or both than is given.", "The remaining notes are on the crystal's structure and ground state.", "The gap in r²SCAN is typically 20 to 30% too narrow, by our tests."], "caution": "Some of these results are doubtful; see the notes after them.", "structure": {"cell": {"a": 4.868, "c": 16.104}, "sites": [["Ca", "3a", 0, 0, 0], ["Sn", "3b", 0, 0, 0.5], ["B", "6c", 0, 0, 0.2396], ["O", "18f", 0.0292, 0.7331, 0.2419]], "relaxed_in": "r²SCAN", "starting_structure": "a measured one from the Crystallography Open Database"}, "values": {"host_band_gap_eV": 7.99, "stable_charges": [3, 1, -1, -2], "transition_levels": [{"charges": "+3/+1", "above_valence_band_eV": 2.39, "below_conduction_band_eV": 5.59}, {"charges": "+1/-1", "above_valence_band_eV": 2.64, "below_conduction_band_eV": 5.34}, {"charges": "-1/-2", "above_valence_band_eV": 2.99, "below_conduction_band_eV": 5.0}]}, "ground_state": {"method": "r²SCAN", "program": "our DFT code", "energy_above_hull_meV_per_atom": 0, "magnetic_order": "none"}, "notes_on_the_results": {"notes": ["VASP then ran DD-RSH-CAM on eight of the defect's structures and on the perfect cell, with the atoms held. Those are the states that were stable in r²SCAN or might become so, and the hybrid hasn't tested any other charge. The valence-band top is the perfect cell's highest level, moved by r²SCAN's step from its k-point to the true top, and the gap of 8.0 eV is DD-RSH-CAM's by our DFT code. These values leave out spin–orbit coupling, which hardly changes the ground state's gap. DD-RSH-CAM's share of exact exchange falls from 100% at short range to 32% at long range, which is the inverse of the crystal's electronic permittivity, and is half way between at 0.3 Å.", "As the Fermi level rises through the gap, the defect's charge goes from +3 to +1, then −1, then −2. (+3/+1) lies 2.39 eV above the valence-band top and 5.59 eV below the conduction-band bottom. It takes more than one electron at once (negative U), and there the charge +2 lies 0.46 eV higher. (+1/−1) lies 2.64 eV above the valence-band top and 5.34 eV below the conduction-band bottom. It takes more than one electron at once (negative U), and there the charge 0 lies 1.14 eV higher. (−1/−2) lies 2.99 eV above the valence-band top and 5.00 eV below the conduction-band bottom.", "Counting from the valence-band top, the study from r²SCAN's energies, in HSE06's gap of 5.9 eV, has (+4/+3) at 0.12 eV; (+3/−1) unsettled at 0.99 eV; (−1/−2) at 2.13 eV. That puts (+4/+3) 5.76 eV and (−1/−2) 3.75 eV below HSE06's conduction-band bottom. That study's energy at a charge of −1 isn't plain r²SCAN's, whose self-interaction tends to spread a carrier. The trapped hole's energy is taken from its orbital, as calculated in the same structure without that carrier. Not all of that study's levels are settled.", "At a charge of −2, its 6 nearest O (at first 2.37 Å away) move about 0.05 Å outwards. At a charge of −1, with one unpaired electron and 78% of the atoms' spin on one O, its 6 nearest O (at first 2.37 Å away) move about 0.1 Å outwards. At a charge of +1, with one unpaired electron and 86% of the atoms' spin on one O, one O atom nearby moves 2.5 Å, into the empty site, and then has 1 O at 1.36 Å. At a charge of +3, with one unpaired electron and 92% of the atoms' spin on three O, one O atom nearby moves 2.7 Å, into the empty site, and then has 1 O at 1.19 Å.", "At a charge of +2, DD-RSH-CAM leaves a force of 3.4 eV/Å, net of any in the perfect cell, on an atom of a localised state that misses being stable by 0.46 eV, so that state might gain up to some tenths of an eV by relaxing. With self-interaction taken out, the study in r²SCAN traps a hole 2.13 eV from the valence-band top, at a charge of −1. Methods can differ by half an eV or more on such a carrier, even on one structure."], "on_the_method": {"known_error": "This sort of defect wasn't checked systematically, but donors' levels deeper than 0.1 eV were 0.4 eV from measured ones on average, and anion vacancies' 0.2 eV."}}, "run_times": {"this_property": ["Our DFT code, r²SCAN DFPT permittivity and Born charges with their ground state (10 atoms, 98 k-points, further k-points of its own for the field's response): 7 s on 16 vCPUs (AMD EPYC).", "Our DFT code, RPA@r²SCAN dielectric matrix at one q-point with its ground state (10 atoms, 4 k-points, 989 empty bands, 150 eV screening cutoff): 7 s on 16 vCPUs (AMD EPYC).", "Our DFT code, DD-RSH-CAM single point (10 atoms, 4×4×4 k-mesh): 12 s on 16 vCPUs (AMD EPYC).", "Our DFT code, r²SCAN single point (10 atoms, 98 k-points): 6 s on 4 vCPUs (AMD EPYC).", "Our DFT code, HSE06 single point (10 atoms, 4×4×4 k-mesh): 11 s on 16 vCPUs (AMD EPYC).", "Our DFT code, r²SCAN single point with band energies (10 atoms, 196 k-points, bands at 4 k-points): 8 s on 4 vCPUs (AMD EPYC).", "Our DFT code, r²SCAN DFPT Γ-point phonons, permittivity and Born charges with their ground state (10 atoms, 98 k-points, further k-points of its own for the field's response): 12 s on 16 vCPUs (AMD EPYC).", "pydefect, finite-size charge corrections, 53 runs: 2 to 4 s each on 4 vCPUs, summing to 2.1 min.", "Its runs, timed or not, include those on the perfect crystal, and the semilocal search for the defect's structures."]}}